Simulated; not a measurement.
{"series": "Core levels after adsorption of AcOH on bare Al₂O₃", "what_changes": "its form and face", "about": "These values are gathered from the members' own records, and the series may have further members that aren't given here. A pair of members is compared in the methods that have both. The methods disagree on it if two put it in opposite orders, each by more than any stated margin, and it's otherwise too close to tell if one is within that margin. Signs are counted likewise. A percentage is null where the mean size is within the margin. Agreement between methods doesn't show that they're right.", "quantities": [{"quantity": "O 1s binding energy from the clean face's vacuum level, in eV", "methods_and_checks": ["Plane-wave PAW DFT in VASP 6.6.1, as the difference of total energies with and without a core hole, corrected on a surface for the hole's periodic images. Each functional takes the same structure, which r²SCAN+rVV10 in our DFT code relaxed, mostly from a learned potential's proposal. Each element's binding energies are tied to one measured line, so the functionals' agreement on their size shows little, and it's their changes between members that test them. The runs have a frozen core, and on our test molecules r²SCAN's 2p shifts of Al, Si, P and S were on average 6 to 7% larger than all-electron PySCF's, by up to 0.6 eV, and some metals' were off by as large a share or more. A small shift whose initial- and final-state parts nearly cancel can be off by a larger one. A member with unlike atoms of an element gives the sort that its note names. Unless the quantity names an element, that atom can be of another element from one member to the next, as the one that binds comes first. Outside metals each face has its own zero, its vacuum level, so a change of binding energy between faces includes that of their potentials, and spectra wouldn't show it as it stands. Members can differ in their site and coverage, and their own records have the known errors."], "members": [{"member": "bare α-Al₂O₃(0001)", "note": "1s of O in AcOH, bonded to C, and to Al of the surface; its own record has a doubt. Its energy was slow to settle, probably as electrons drifted into a level that the hole pulls down, so every functional's value may include some or all of that transfer.", "HSE06": 539.33}, {"member": "bare α-Al₂O₃(1-102)", "note": "1s of O in AcOH, bonded to C, and to Al of the surface", "r²SCAN": 537.07, "HSE06": 536.98, "PBEsol": 537.14}, {"member": "bare amorphous Al₂O₃", "note": "1s of O in AcOH, bonded to C, and to Al of the surface", "r²SCAN": 539.41, "HSE06": 539.41, "PBEsol": 539.36}]}, {"quantity": "shift from free AcOH's O bonded to C, in eV", "methods_and_checks": ["Plane-wave PAW DFT in VASP 6.6.1, as the difference of total energies with and without a core hole, corrected on a surface for the hole's periodic images. Each functional takes the same structure, which r²SCAN+rVV10 in our DFT code relaxed, mostly from a learned potential's proposal. Each element's binding energies are tied to one measured line, so the functionals' agreement on their size shows little, and it's their changes between members that test them. The runs have a frozen core, and on our test molecules r²SCAN's 2p shifts of Al, Si, P and S were on average 6 to 7% larger than all-electron PySCF's, by up to 0.6 eV, and some metals' were off by as large a share or more. A small shift whose initial- and final-state parts nearly cancel can be off by a larger one. A member with unlike atoms of an element gives the sort that its note names. Unless the quantity names an element, that atom can be of another element from one member to the next, as the one that binds comes first. Outside metals each face has its own zero, its vacuum level, so a change of binding energy between faces includes that of their potentials, and spectra wouldn't show it as it stands. Members can differ in their site and coverage, and their own records have the known errors."], "members": [{"member": "bare α-Al₂O₃(0001)", "note": "1s of O in AcOH, bonded to C, and to Al of the surface; counted from free AcOH's O bonded to C; its own record has a doubt. Its energy was slow to settle, probably as electrons drifted into a level that the hole pulls down, so every functional's value may include some or all of that transfer.", "HSE06": 1.14, "PBEsol": 0.98}, {"member": "bare α-Al₂O₃(1-102)", "note": "1s of O in AcOH, bonded to C, and to Al of the surface; counted from free AcOH's O bonded to C", "r²SCAN": -1.12, "HSE06": -1.22, "PBEsol": -1.12}, {"member": "bare amorphous Al₂O₃", "note": "1s of O in AcOH, bonded to C, and to Al of the surface; counted from free AcOH's O bonded to C", "r²SCAN": 1.22, "HSE06": 1.21, "PBEsol": 1.1}]}, {"quantity": "shift from free AcOH's O bonded to H and C, in eV", "methods_and_checks": ["Plane-wave PAW DFT in VASP 6.6.1, as the difference of total energies with and without a core hole, corrected on a surface for the hole's periodic images. Each functional takes the same structure, which r²SCAN+rVV10 in our DFT code relaxed, mostly from a learned potential's proposal. Each element's binding energies are tied to one measured line, so the functionals' agreement on their size shows little, and it's their changes between members that test them. The runs have a frozen core, and on our test molecules r²SCAN's 2p shifts of Al, Si, P and S were on average 6 to 7% larger than all-electron PySCF's, by up to 0.6 eV, and some metals' were off by as large a share or more. A small shift whose initial- and final-state parts nearly cancel can be off by a larger one. A member with unlike atoms of an element gives the sort that its note names. Unless the quantity names an element, that atom can be of another element from one member to the next, as the one that binds comes first. Outside metals each face has its own zero, its vacuum level, so a change of binding energy between faces includes that of their potentials, and spectra wouldn't show it as it stands. Members can differ in their site and coverage, and their own records have the known errors."], "members": [{"member": "bare α-Al₂O₃(0001)", "note": "1s of O in AcOH, bonded to H and C; counted from free AcOH's O bonded to H and C; its own record has a doubt. Its energy was slow to settle, probably as electrons drifted into a level that the hole pulls down, so every functional's value may include some or all of that transfer.", "HSE06": 0.94, "PBEsol": 0.71}, {"member": "bare α-Al₂O₃(1-102)", "note": "1s of O in AcOH, bonded to H and C, and to Al of the surface; counted from free AcOH's O bonded to H and C", "r²SCAN": -1.56, "HSE06": -1.58, "PBEsol": -1.57}, {"member": "bare amorphous Al₂O₃", "note": "1s of O in AcOH, bonded to H and C; counted from free AcOH's O bonded to H and C", "r²SCAN": -0.12, "HSE06": -0.1, "PBEsol": -0.21}]}, {"quantity": "shift from free AcOH's C bonded to 3 H and C, in eV", "methods_and_checks": ["Plane-wave PAW DFT in VASP 6.6.1, as the difference of total energies with and without a core hole, corrected on a surface for the hole's periodic images. Each functional takes the same structure, which r²SCAN+rVV10 in our DFT code relaxed, mostly from a learned potential's proposal. Each element's binding energies are tied to one measured line, so the functionals' agreement on their size shows little, and it's their changes between members that test them. The runs have a frozen core, and on our test molecules r²SCAN's 2p shifts of Al, Si, P and S were on average 6 to 7% larger than all-electron PySCF's, by up to 0.6 eV, and some metals' were off by as large a share or more. A small shift whose initial- and final-state parts nearly cancel can be off by a larger one. A member with unlike atoms of an element gives the sort that its note names. Unless the quantity names an element, that atom can be of another element from one member to the next, as the one that binds comes first. Outside metals each face has its own zero, its vacuum level, so a change of binding energy between faces includes that of their potentials, and spectra wouldn't show it as it stands. Members can differ in their site and coverage, and their own records have the known errors."], "members": [{"member": "bare α-Al₂O₃(0001)", "note": "1s of C in AcOH, bonded to 3 H and C; counted from free AcOH's C bonded to 3 H and C", "r²SCAN": -0.36, "HSE06": -0.35, "PBEsol": -0.43}, {"member": "bare α-Al₂O₃(1-102)", "note": "1s of C in AcOH, bonded to 3 H and C; counted from free AcOH's C bonded to 3 H and C", "r²SCAN": -1.08, "HSE06": -1.11, "PBEsol": -1.1}, {"member": "bare amorphous Al₂O₃", "note": "1s of C in AcOH, bonded to 3 H and C; counted from free AcOH's C bonded to 3 H and C", "r²SCAN": 0.38, "HSE06": 0.4, "PBEsol": 0.28}], "agreement": {"margin": 0.1, "all methods": {"on_each_member's_sign": {"agree": 3, "disagree": 0}, "on_each_pair's_order": {"agree": 3, "disagree": 0}}, "HSE06 against r²SCAN": {"on_each_member's_sign": {"agree": 3, "disagree": 0}, "on_each_pair's_order": {"agree": 3, "disagree": 0}, "mean_difference": 0.0, "mean_absolute_difference_as_percent_of_the_mean_size": 3.3, "mean_absolute_difference_in_changes_between_members_as_percent_of_their_mean_size": 3.4}, "PBEsol against r²SCAN": {"on_each_member's_sign": {"agree": 3, "disagree": 0}, "on_each_pair's_order": {"agree": 3, "disagree": 0}, "mean_difference": -0.0633, "mean_absolute_difference_as_percent_of_the_mean_size": 10.4, "mean_absolute_difference_in_changes_between_members_as_percent_of_their_mean_size": 5.5}}}, {"quantity": "shift from the substrate's own line, of a surface atom that the species has changed, in eV", "methods_and_checks": ["Plane-wave PAW DFT in VASP 6.6.1, as the difference of total energies with and without a core hole, corrected on a surface for the hole's periodic images. Each functional takes the same structure, which r²SCAN+rVV10 in our DFT code relaxed, mostly from a learned potential's proposal. Each element's binding energies are tied to one measured line, so the functionals' agreement on their size shows little, and it's their changes between members that test them. The runs have a frozen core, and on our test molecules r²SCAN's 2p shifts of Al, Si, P and S were on average 6 to 7% larger than all-electron PySCF's, by up to 0.6 eV, and some metals' were off by as large a share or more. A small shift whose initial- and final-state parts nearly cancel can be off by a larger one. A member with unlike atoms of an element gives the sort that its note names. Unless the quantity names an element, that atom can be of another element from one member to the next, as the one that binds comes first. Outside metals each face has its own zero, its vacuum level, so a change of binding energy between faces includes that of their potentials, and spectra wouldn't show it as it stands. Members can differ in their site and coverage, and their own records have the known errors."], "members": [{"member": "bare α-Al₂O₃(0001)", "note": "2p3/2 of surface Al bonded to 3 O, and to O of the species", "r²SCAN": -0.16, "HSE06": -0.09, "PBEsol": -0.03}, {"member": "bare α-Al₂O₃(1-102)", "note": "2p3/2 of surface Al bonded to 5 O, and to O of the species", "r²SCAN": -0.01, "HSE06": 0.02, "PBEsol": 0.01}, {"member": "bare amorphous Al₂O₃", "note": "2p3/2 of surface Al bonded to 4 O, and to O of the species", "r²SCAN": 0.38, "HSE06": 0.38, "PBEsol": 0.37}], "agreement": {"margin": 0.1, "all methods": {"on_each_member's_sign": {"agree": 1, "disagree": 0, "too_close_to_tell": 2}, "on_each_pair's_order": {"agree": 2, "disagree": 0, "too_close_to_tell": 1}}, "HSE06 against r²SCAN": {"on_each_member's_sign": {"agree": 1, "disagree": 0, "too_close_to_tell": 2}, "on_each_pair's_order": {"agree": 3, "disagree": 0}, "mean_difference": 0.0333, "mean_absolute_difference_as_percent_of_the_mean_size": 18.2, "mean_absolute_difference_in_changes_between_members_as_percent_of_their_mean_size": 13.0}, "PBEsol against r²SCAN": {"on_each_member's_sign": {"agree": 1, "disagree": 0, "too_close_to_tell": 2}, "on_each_pair's_order": {"agree": 2, "disagree": 0, "too_close_to_tell": 1}, "mean_difference": 0.0467, "mean_absolute_difference_as_percent_of_the_mean_size": 29.1, "mean_absolute_difference_in_changes_between_members_as_percent_of_their_mean_size": 25.9}}}, {"quantity": "C 1s binding energy from the clean face's vacuum level, in eV", "methods_and_checks": ["Plane-wave PAW DFT in VASP 6.6.1, as the difference of total energies with and without a core hole, corrected on a surface for the hole's periodic images. Each functional takes the same structure, which r²SCAN+rVV10 in our DFT code relaxed, mostly from a learned potential's proposal. Each element's binding energies are tied to one measured line, so the functionals' agreement on their size shows little, and it's their changes between members that test them. The runs have a frozen core, and on our test molecules r²SCAN's 2p shifts of Al, Si, P and S were on average 6 to 7% larger than all-electron PySCF's, by up to 0.6 eV, and some metals' were off by as large a share or more. A small shift whose initial- and final-state parts nearly cancel can be off by a larger one. A member with unlike atoms of an element gives the sort that its note names. Unless the quantity names an element, that atom can be of another element from one member to the next, as the one that binds comes first. Outside metals each face has its own zero, its vacuum level, so a change of binding energy between faces includes that of their potentials, and spectra wouldn't show it as it stands. Members can differ in their site and coverage, and their own records have the known errors."], "members": [{"member": "bare α-Al₂O₃(1-102)", "note": "1s of C in AcOH, bonded to 2 O and C, and to O of the surface", "r²SCAN": 294.91, "HSE06": 295.13, "PBEsol": 294.8}, {"member": "bare amorphous Al₂O₃", "note": "1s of C in AcOH, bonded to 2 O and C; its own record has a doubt. Its energy was slow to settle, probably as electrons drifted into a level that the hole pulls down, so every functional's value may include some or all of that transfer. Its values, but for PBEsol's, are from a second start, which stops sooner, with less transfer of electrons, and where a transfer is real the first may be the better.", "HSE06": 296.19, "PBEsol": 295.59}]}, {"quantity": "shift from free AcOH's C bonded to 2 O and C, in eV", "methods_and_checks": ["Plane-wave PAW DFT in VASP 6.6.1, as the difference of total energies with and without a core hole, corrected on a surface for the hole's periodic images. Each functional takes the same structure, which r²SCAN+rVV10 in our DFT code relaxed, mostly from a learned potential's proposal. Each element's binding energies are tied to one measured line, so the functionals' agreement on their size shows little, and it's their changes between members that test them. The runs have a frozen core, and on our test molecules r²SCAN's 2p shifts of Al, Si, P and S were on average 6 to 7% larger than all-electron PySCF's, by up to 0.6 eV, and some metals' were off by as large a share or more. A small shift whose initial- and final-state parts nearly cancel can be off by a larger one. A member with unlike atoms of an element gives the sort that its note names. Unless the quantity names an element, that atom can be of another element from one member to the next, as the one that binds comes first. Outside metals each face has its own zero, its vacuum level, so a change of binding energy between faces includes that of their potentials, and spectra wouldn't show it as it stands. Members can differ in their site and coverage, and their own records have the known errors."], "members": [{"member": "bare α-Al₂O₃(1-102)", "note": "1s of C in AcOH, bonded to 2 O and C, and to O of the surface; counted from free AcOH's C bonded to 2 O and C", "r²SCAN": -0.35, "HSE06": -0.34, "PBEsol": -0.37}, {"member": "bare amorphous Al₂O₃", "note": "1s of C in AcOH, bonded to 2 O and C; counted from free AcOH's C bonded to 2 O and C; its own record has a doubt. Its energy was slow to settle, probably as electrons drifted into a level that the hole pulls down, so every functional's value may include some or all of that transfer. Its values, but for PBEsol's, are from a second start, which stops sooner, with less transfer of electrons, and where a transfer is real the first may be the better.", "HSE06": 0.72, "PBEsol": 0.42}]}]}